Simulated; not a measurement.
{"formula": "LiAsF6·H2O", "space_group": "Imma", "property": "elastic stiffness", "method": {"name": "r²SCAN, from the stresses under strains of about 1% with the atoms relaxed, at 0 K", "program": "dft", "known_error": "In our tests of r²SCAN on semiconductors and insulators without moments, the bulk modulus was typically 6% from the measured one (167 crystals), and the shear modulus 4%, mostly too high (57)."}, "notes": ["The constants are the independent ones, in Voigt's notation, with x along a and y in the plane of a and b.", "The first three moduli are a polycrystal's, as Hill's means of Reuss's and Voigt's bounds, and they give the sound speeds and the Debye temperature. The hydrostatic bulk modulus is a single crystal's, in the limit of zero pressure. The minimum conductivity is Cahill's estimate of what vibrations alone would carry in the same solid fully disordered, at high temperature, and isn't the crystal's.", "An elastically stable crystal can still have unstable vibrations.", "The remaining notes are on the crystal's structure and ground state.", "The gap of a halide in r²SCAN is typically 25 to 35% too narrow, by our tests."], "values": {"bulk_modulus_GPa": 25.0, "shear_modulus_GPa": 17.3, "young_modulus_GPa": 42.2, "poisson_ratio": 0.22, "elastically_stable": true, "elastic_constants_GPa": {"C11": 50.0, "C12": 17.7, "C13": 11.0, "C22": 66.2, "C23": 13.5, "C33": 34.6, "C44": 16.4, "C55": 15.4, "C66": 20.2}, "density_g_per_cm3": 2.98, "hydrostatic_bulk_modulus_GPa": 23.9, "bulk_modulus_bounds_GPa": [23.9, 26.1], "shear_modulus_bounds_GPa": [17.0, 17.6], "universal_anisotropy_index": 0.27, "bulk_over_shear_modulus": 1.44, "young_moduli_along_x_y_z_GPa": [43.6, 57.1, 30.6], "linear_compressibilities_along_x_y_z_per_TPa": [12.6, 7.24, 22.1], "longitudinal_sound_speed_km_per_s": 4.02, "transverse_sound_speed_km_per_s": 2.41, "mean_sound_speed_km_per_s": 2.67, "debye_temperature_K": 359, "minimum_lattice_thermal_conductivity_W_per_m_K": 1.0}, "structure": {"cell": {"a": 7.406, "b": 10.491, "c": 6.13}, "sites": [["Li", "4c", 0.25, 0.25, 0.25], ["H", "8h", 0, 0.1766, 0.5142], ["As", "4a", 0, 0, 0], ["O", "4e", 0, 0.25, 0.418], ["F", "8h", 0, 0.0293, 0.7221], ["F", "16j", 0.1663, 0.1157, 0.035]], "relaxed_in": "r²SCAN", "starting_structure": "a measured one from the Crystallography Open Database"}, "ground_state": {"method": "r²SCAN", "program": "dft", "energy_above_hull_meV_per_atom": 0, "magnetic_order": "none"}, "run_times": {"this_property": ["r²SCAN relaxation in a fixed cell for the elastic constants, 7 runs (22 atoms, 75 k-points): from 6 s (2 steps) to 15 s (6 steps) on 16 vCPUs (AMD EPYC), summing to 91 s."]}}